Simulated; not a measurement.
{"formula": "AgIn2AsSe2", "space_group": "I-4m2", "property": "surface energy and work function", "of": {"face": "(1 0 1)", "terminations": ["As, with In at 0.34 Å beneath it as cut", "Ag, with Se at 0.35 Å beneath it as cut"]}, "method": {"name": "r²SCAN+rVV10 on a slab", "program": "dft", "known_error": "In our r²SCAN tests, work functions were 0.2 eV too low on average and up to 0.7 (37 faces of 16 crystals), and five elements' mean surface energies within 21% of measurement; compounds' are untested."}, "notes": ["The surface stress is rough: in our test on one face of a metal, it went from 0.8 to 1.9 N/m with the mesh and the thickness.", "The cut breaks 2.5 Ag–Se (2.63 Å), 2.5 In–As (2.62 Å) and 2.5 In–Se (2.62 Å) bonds per nm², for the two new faces together.", "The slab's two sides differ, so its energy and stress are their means, and any pair of numbers is in the order of the terminations.", "The slab is bare and stoichiometric. A learned potential (PET-OMat) chose its cut and starting positions, from which r²SCAN+rVV10 relaxed it, with its middle held. A reconstruction may have been missed, and no other thickness was tried.", "The remaining notes are on the crystal's structure and ground state.", "r²SCAN+rVV10 puts Cu's and Ag's filled d levels too high, so such a compound's gap is typically 0.6 to 1.1 eV too narrow, and can close."], "values": {"mean_surface_energy_J_per_m2": 0.62, "work_function_eV": [5.53, 4.69], "mean_tensile_surface_stress_averaged_over_directions_N_per_m": 0.4, "outer_atoms_move_out_from_slab_middle_A": [{"As": 0.23}, {"Ag": -0.75}]}, "structure": {"cell": {"a": 4.247, "c": 18.492}, "sites": [["Ag", "2a", 0, 0, 0], ["In", "4e", 0, 0, 0.3327], ["As", "2c", 0, 0.5, 0.25], ["Se", "4f", 0, 0.5, 0.5841]], "relaxed_in": "r²SCAN+rVV10", "starting_structure": "a calculated one, made by putting other elements into a structure from the Materials Project or the Crystallography Open Database and relaxing it with the learned potential PET-OMat", "slab": {"atoms": 24, "thickness_A": 16.6, "surface_cell": {"a": 4.25, "b": 9.72, "gamma": 102.6}}}, "ground_state": {"method": "r²SCAN+rVV10", "program": "dft", "energy_above_hull_meV_per_atom": 15, "magnetic_order": "none"}, "notes_on_the_results": {"notes": ["Another cut of this face gives 0.63 J/m², as the mean of its two sides."]}, "run_times": {"this_property": ["The learned potential PET-OMat, first guess at the structure, which DFT may not use (6 atoms): 9 s on 4 vCPUs (Intel Xeon).", "The learned potential PET-OMat, screening and relaxations of candidate slabs, 3 runs (at most 112 atoms): from 53 s (1 face) to 2.4 min (13 faces) on 16 vCPUs, summing to 4.5 min.", "r²SCAN+rVV10 relaxation in a fixed cell (24 atoms, 36 k-points, cell with vacuum, 4 steps): 22 s on 16 vCPUs (AMD EPYC).", "r²SCAN+rVV10 single point (24 atoms, 81 k-points, cell with vacuum): 2.4 min on 4 vCPUs (Intel Xeon Platinum 8488C).", "r²SCAN+rVV10 single point (12 atoms, 648 k-points): 30 s on 16 vCPUs (AMD EPYC).", "r²SCAN+rVV10 single point with band energies (24 atoms, 81 k-points, bands at 10 k-points, cell with vacuum): 44 s on 16 vCPUs (AMD EPYC).", "r²SCAN+rVV10 relaxation in a fixed cell, 3 runs (cell with vacuum, 6 steps): from 85 s (24 atoms, 36 k-points) to 3.1 min (48 atoms, 18 k-points) on 16 vCPUs (AMD EPYC), summing to 6.3 min.", "r²SCAN+rVV10 single point, 4 runs: from 50 s (12 atoms, 741 k-points) to 2.0 min (48 atoms, 39 k-points, cell with vacuum) on 16 vCPUs (AMD EPYC), summing to 5.9 min.", "r²SCAN+rVV10 single point (6 atoms, 1,248 k-points): 2.5 min on 4 vCPUs (AMD EPYC).", "Together these used 5.2 vCPU-hours.", "These runs were for 4 cuts of its faces together."]}}